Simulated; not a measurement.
{"property": "hyperfine couplings of a paramagnetic defect, as ESR and ENDOR would see them", "host": "β-Ga₂O₃", "formula": "Ga2O3", "defect": "Mg on a site of Ga next to a vacancy of O", "symbol": "Mg_Ga–v_O", "charge": 0, "spin_S": "1/2", "lies_on": "site 1 of O's 3 kinds (3 Ga at a mean 1.91 Å in the crystal) and site 2 of Ga's 2 kinds (6 O at a mean 2.00 Å in the crystal)", "method": "Every coupling is calculated by DFT, and not measured, in the plane-wave PAW program VASP 6.6.1 (a patched build), with the tensors as in Szász, Hornos, Marsman and Gali (Phys. Rev. B 88, 075202). Each is under its method's name: the screened hybrid HSE06; DD-PBE0, an unscreened hybrid with a share of 1/ε∞ = 0.265 of exact exchange (with ε∞ from r²SCAN in our DFT code); the meta-GGA r²SCAN; or the GGA PBEsol. With less exact exchange a trapped carrier tends to spread further. The cell has 170 sites, on r²SCAN's lattice from our DFT code, with the Γ point alone, a cutoff of 405 eV and the PAW files Ga_d_GW, Mg_pv and O. The starting structure and the spin came from an earlier search over sites, shapes and spins, in r²SCAN and HSE06 in our DFT code. HSE06 relaxed it at that spin, aiming at forces under 0.05 eV/Å. Each method was then made self-consistent at that one structure and spin, from HSE06's orbitals. The contact term includes VASP's perturbative term for the core's polarisation at O, which VASP finds with a GGA's potential in every method. It leaves out the frozen core's polarisation at Ga and Mg. The calculation is scalar-relativistic, with no spin–orbit coupling, and so has no g shift and no orbital term. It has no vibrations either. Nuclear spins, moments and abundances are from EasySpin's table, after Stone (IAEA INDC(NDS)-0658 and 0650).", "lab_check": "For nuclei other than transition-metal guests' own, the method passed its check against 73 measured couplings of 45 centres: HSE06's median error in a coupling's size was 7%, with 65 within 30%. DD-PBE0's was 7%, r²SCAN's 10% and PBEsol's 19%. HSE06's median error in 16 measured quadrupole couplings' sizes was 8%, and 58 of 71 centres had the point group of their source's model. Signs weren't checked, and many of the measured values were read from abstracts or from others' tables. Another 8 measured centres have no finished calculation.", "known_error": "In tests in HSE06 on a few centres, the largest coupling of the atom with the most spin changed by up to 7% in a cell twice as large (5 centres, in SiC, AlN, Si₃N₄ and HfO₂), by up to 3% with a higher cutoff and finer grids (9 centres), and by under 1% when relaxed further (10). In the first two of those tests, weaker couplings changed by up to 11% and 6%. All of those were at the Γ point. For five more centres in smaller cells of InGaZnO₄, In₂O₃ and ZnO, three of them at a mean-value point, the higher cutoff and finer grids changed none by over 4%. In narrower gaps the spin reaches further, and the errors are larger: for Se⁺ in Si, in PBEsol, 512 sites on a mesh changed the nearest Si's coupling by about 20%, and a weaker one by over a factor of two. Each PAW file was tested on a few small radicals or free ions, against all-electron X2C in PySCF in the same functional, with the coupling's operator by our own code. Each isotope below has VASP's error in a for the worst test with s-like spin, and for the worst with pure p or d spin, whose a comes from polarisation alone, where there was such a test. Those errors are percentages of the all-electron HSE06 value, and a positive one lies on the side away from zero. With p or d spin, much of r²SCAN's and PBEsol's difference from HSE06 in a is this error in the core's treatment, so b and the atoms' spins compare the functionals more fairly. The field gradients weren't tested in that way. Quadrupole couplings of B, Zn, Ga, Ge and In may be somewhat off. Searching 61 defects again, with three times the random moves, found a lower state at 7 of their 183 stable charges (4%).", "definitions": "Couplings are for H = S·A·I, with the state's whole spin S, and include the sign of the isotope's magnetic moment. The isotropic part a is the contact term. The axial part b is half of the dipolar principal value of largest size, so an axial tensor has a + 2b along its axis and a − b across it. At g = 2, 28.0 MHz splits a line by 1 mT. Vzz is the electric field gradient's principal value of largest size, and η is |Vxx − Vyy|/|Vzz|. In the methods other than HSE06, b and Vzz are from the principal values whose axes lie nearest to HSE06's. An atom's spin is the net spin, in electrons, of all the space that is nearer to it than to any other atom, so a vacancy's is shared among its neighbours. The parts by angular momentum are those within its PAW sphere, which misses much of a diffuse orbital and can take in some of a neighbour's. Places are in Å from the defect's middle. They and the axes are in the Cartesian frame of the primitive cell below. A small v is a vacancy.", "notes": ["In the search this charge was never the lowest, at any Fermi level in the gap, so it would be seen only out of equilibrium, as after light or irradiation."], "structure_in_HSE06": {"in_words": "One Mg lies on a 6-fold site of Ga, with 5 O at 1.96 to 2.11 Å. A 3-fold site of O is empty, 2.12 Å from the Mg.", "atoms_as_element_x_y_z_spin": ["Mg -0.20 0.82 0.64 0.06", "Ga -0.24 -0.82 -2.40 0.48", "O -2.09 0.68 0.13 0.01", "O 0.23 2.29 -0.65 0.01", "O -0.31 2.32 1.99 0.00", "O 1.76 0.67 1.21 0.01", "O -0.33 -0.90 1.86 0.01", "Ga -0.22 -2.48 0.70 0.07"]}, "spin_on_all_atoms_by_element": {"HSE06": {"Ga": 0.6, "Mg": 0.06, "O": 0.34}, "DD-PBE0": {"Ga": 0.6, "Mg": 0.06, "O": 0.34}, "r²SCAN": {"Ga": 0.59, "Mg": 0.05, "O": 0.36}, "PBEsol": {"Ga": 0.56, "Mg": 0.05, "O": 0.39}}, "isotopes": {"²⁵Mg": {"I": "5/2", "γ/2π_MHz/T": -2.608, "Q_barn": 0.199, "natural_abundance_percent": 10.0, "tests_on_radicals": {"with s-like spin": {"all_electron_a_in_HSE06_MHz": -177, "VASP's_error_percent": {"HSE06": 0, "r²SCAN": -6, "PBEsol": 0}}, "VASP's_error_in_b_in_HSE06_percent": 1}}, "⁶⁹Ga": {"I": "3/2", "γ/2π_MHz/T": 10.248, "Q_barn": 0.171, "natural_abundance_percent": 60.108, "tests_on_radicals": {"with s-like spin": {"all_electron_a_in_HSE06_MHz": 1783, "VASP's_error_percent": {"HSE06": -1, "r²SCAN": -3, "PBEsol": 0}}, "with pure p spin": {"all_electron_a_in_HSE06_MHz": -310, "VASP's_error_percent": {"HSE06": 22, "r²SCAN": 31, "PBEsol": 5}}, "VASP's_error_in_b_in_HSE06_percent": -2}}, "¹⁷O": {"I": "5/2", "γ/2π_MHz/T": -5.774, "Q_barn": -0.0256, "natural_abundance_percent": 0.038, "tests_on_radicals": {"with s-like spin": {"all_electron_a_in_HSE06_MHz": -275, "VASP's_error_percent": {"HSE06": 3, "r²SCAN": 15, "PBEsol": 6}}, "with pure p spin": {"all_electron_a_in_HSE06_MHz": -58.8, "VASP's_error_percent": {"HSE06": 5, "r²SCAN": 69, "PBEsol": 19}}, "VASP's_error_in_b_in_HSE06_percent": 2}}}, "about_the_shells": "No symmetry was imposed on the runs. The approximate point group has those of the crystal's operations that keep the nearby atoms within 0.07 Å (0.2 Å in a flexible network, if its bonds match), and the main spins and their couplings within 15%, in HSE06 or on a mesh if one was run. Spins and tensors are averaged over it, since the supercell and its k-point often have less symmetry than the defect. Where they split like nuclei by more than that, the group found is too low. A shell is the nuclei of one element that lie about as far from the defect's middle and whose principal values match within about 5% of the largest, by symmetry or by chance. Its values are their mean, and its place, neighbours and axis are those of one of them. Only the defect's own atoms, those with the most spin and the most strongly coupled are given, and none that lies nearly as close to the defect's image in the next cell. The values are for one frozen structure, whose spin can be gathered on fewer atoms than ESR finds. A real centre that hops or tunnels between like distortions shows their average, and one on another of the host's sites may differ.", "approximate_point_group": "C1", "shells": [{"nucleus": "²⁵Mg", "count": 1, "role": "the defect's own", "place_Å": "-0.20 0.82 0.64", "from_the_nearest_atom_with_the_most_spin_Å": 3.45, "neighbours": "5 O at 1.96 to 2.11 Å", "spin_on_each_atom": {"HSE06": 0.059, "DD-PBE0": 0.059, "r²SCAN": 0.052, "PBEsol": 0.051}, "spin_in_its_sphere_in_HSE06": {"s": 0.001, "p": 0.002, "d": 0.001}, "isotropic_a_MHz": {"HSE06": -2.93, "DD-PBE0": -2.86, "r²SCAN": -2.4, "PBEsol": -3.93}, "axial_b_MHz": {"HSE06": -0.51, "DD-PBE0": -0.52, "r²SCAN": -0.46, "PBEsol": -0.42}, "principal_values_in_HSE06_MHz": [-3.95, -2.43, -2.41], "axis_of_b_in_HSE06": "-0.14 0.69 0.71", "quadrupole_coupling_eQVzz/h_MHz": {"HSE06": 13.0, "DD-PBE0": 13.0, "r²SCAN": 12.9, "PBEsol": 12.6}, "η_in_HSE06": 0.41}, {"nucleus": "⁶⁹Ga", "count": 1, "role": "the one with the most spin in HSE06", "place_Å": "-0.24 -0.82 -2.40", "neighbours": "3 O at 1.84 to 1.87 Å", "spin_on_each_atom": {"HSE06": 0.482, "DD-PBE0": 0.485, "r²SCAN": 0.464, "PBEsol": 0.391}, "spin_in_its_sphere_in_HSE06": {"s": 0.126, "p": 0.124, "d": 0.007}, "isotropic_a_MHz": {"HSE06": 2413, "DD-PBE0": 2428, "r²SCAN": 2401, "PBEsol": 2057}, "axial_b_MHz": {"HSE06": 79.6, "DD-PBE0": 80.4, "r²SCAN": 77.3, "PBEsol": 63.6}, "principal_values_in_HSE06_MHz": [2572, 2333, 2333], "axis_of_b_in_HSE06": "0.39 -0.01 0.92", "quadrupole_coupling_eQVzz/h_MHz": {"HSE06": 18.6, "DD-PBE0": 18.4, "r²SCAN": 18.3, "PBEsol": 26.2}, "η_in_HSE06": 0.56}, {"nucleus": "⁶⁹Ga", "count": 1, "place_Å": "-0.22 -2.48 0.70", "from_the_nearest_atom_with_the_most_spin_Å": 3.52, "neighbours": "5 O at 1.91 to 1.98 Å", "spin_on_each_atom": {"HSE06": 0.068, "DD-PBE0": 0.068, "r²SCAN": 0.063, "PBEsol": 0.062}, "spin_in_its_sphere_in_HSE06": {"s": 0.004, "p": 0.007, "d": 0.005}, "isotropic_a_MHz": {"HSE06": 76.5, "DD-PBE0": 72.8, "r²SCAN": 91.7, "PBEsol": 121}, "axial_b_MHz": {"HSE06": 7.33, "DD-PBE0": 7.33, "r²SCAN": 7.1, "PBEsol": 6.78}, "principal_values_in_HSE06_MHz": [91.2, 69.3, 69.1], "axis_of_b_in_HSE06": "-0.17 -0.69 0.71", "quadrupole_coupling_eQVzz/h_MHz": {"HSE06": 30.7, "DD-PBE0": 30.9, "r²SCAN": 29.6, "PBEsol": 29.3}, "η_in_HSE06": 0.09}, {"nucleus": "¹⁷O", "count": 1, "place_Å": "-1.26 -2.33 -2.69", "from_the_nearest_atom_with_the_most_spin_Å": 1.85, "neighbours": "3 Ga at 1.84 to 1.95 Å", "spin_on_each_atom": {"HSE06": 0.064, "DD-PBE0": 0.064, "r²SCAN": 0.065, "PBEsol": 0.062}, "spin_in_its_sphere_in_HSE06": {"s": 0.006, "p": 0.049}, "isotropic_a_MHz": {"HSE06": -50.9, "DD-PBE0": -51.2, "r²SCAN": -51.6, "PBEsol": -46.3}, "core's_part_of_a_in_HSE06_MHz": 7.72, "axial_b_MHz": {"HSE06": -10.5, "DD-PBE0": -10.6, "r²SCAN": -10.7, "PBEsol": -9.49}, "principal_values_in_HSE06_MHz": [-71.8, -40.8, -40.1], "axis_of_b_in_HSE06": "0.52 0.52 0.68", "quadrupole_coupling_eQVzz/h_MHz": {"HSE06": 6.7, "DD-PBE0": 6.69, "r²SCAN": 6.55, "PBEsol": 6.6}, "η_in_HSE06": 0.13}, {"nucleus": "¹⁷O", "count": 1, "place_Å": "-1.25 0.70 -2.69", "from_the_nearest_atom_with_the_most_spin_Å": 1.84, "neighbours": "3 Ga at 1.84 to 1.95 Å", "spin_on_each_atom": {"HSE06": 0.062, "DD-PBE0": 0.062, "r²SCAN": 0.063, "PBEsol": 0.06}, "spin_in_its_sphere_in_HSE06": {"s": 0.006, "p": 0.048}, "isotropic_a_MHz": {"HSE06": -48.4, "DD-PBE0": -48.6, "r²SCAN": -49.4, "PBEsol": -44.4}, "core's_part_of_a_in_HSE06_MHz": 7.55, "axial_b_MHz": {"HSE06": -10.2, "DD-PBE0": -10.3, "r²SCAN": -10.4, "PBEsol": -9.3}, "principal_values_in_HSE06_MHz": [-68.8, -38.5, -37.9], "axis_of_b_in_HSE06": "0.51 -0.53 0.68", "quadrupole_coupling_eQVzz/h_MHz": {"HSE06": 6.75, "DD-PBE0": 6.73, "r²SCAN": 6.59, "PBEsol": 6.63}, "η_in_HSE06": 0.15}, {"nucleus": "¹⁷O", "count": 1, "place_Å": "1.07 -0.82 -3.74", "from_the_nearest_atom_with_the_most_spin_Å": 1.87, "neighbours": "4 Ga at 1.87 to 2.07 Å", "spin_on_each_atom": {"HSE06": 0.041, "DD-PBE0": 0.041, "r²SCAN": 0.041, "PBEsol": 0.041}, "spin_in_its_sphere_in_HSE06": {"s": 0.004, "p": 0.032}, "isotropic_a_MHz": {"HSE06": -35.4, "DD-PBE0": -35.4, "r²SCAN": -36.4, "PBEsol": -35.5}, "core's_part_of_a_in_HSE06_MHz": 4.97, "axial_b_MHz": {"HSE06": -6.81, "DD-PBE0": -6.87, "r²SCAN": -6.82, "PBEsol": -6.17}, "principal_values_in_HSE06_MHz": [-49.0, -28.7, -28.4], "axis_of_b_in_HSE06": "-0.35 -0.01 0.94", "quadrupole_coupling_eQVzz/h_MHz": {"HSE06": -2.46, "DD-PBE0": -2.44, "r²SCAN": -2.42, "PBEsol": -2.67}, "η_in_HSE06": 0.07}, {"nucleus": "¹⁷O", "count": 1, "place_Å": "-2.05 -2.33 0.16", "from_the_nearest_atom_with_the_most_spin_Å": 3.47, "neighbours": "3 Ga at 1.85 to 1.91 Å", "spin_on_each_atom": {"HSE06": 0.019, "DD-PBE0": 0.019, "r²SCAN": 0.018, "PBEsol": 0.018}, "spin_in_its_sphere_in_HSE06": {"s": 0.002, "p": 0.009}, "isotropic_a_MHz": {"HSE06": -16.7, "DD-PBE0": -16.5, "r²SCAN": -17.4, "PBEsol": -19.8}, "core's_part_of_a_in_HSE06_MHz": 1.21, "axial_b_MHz": {"HSE06": -2.07, "DD-PBE0": -2.1, "r²SCAN": -2.23, "PBEsol": -1.68}, "principal_values_in_HSE06_MHz": [-20.8, -14.6, -14.5], "axis_of_b_in_HSE06": "0.78 0.43 -0.45", "quadrupole_coupling_eQVzz/h_MHz": {"HSE06": 6.93, "DD-PBE0": 6.92, "r²SCAN": 6.8, "PBEsol": 6.84}, "η_in_HSE06": 0.19}, {"nucleus": "¹⁷O", "count": 1, "place_Å": "-0.33 -0.90 1.86", "from_the_nearest_atom_with_the_most_spin_Å": 4.26, "neighbours": "3 Ga at 1.88 to 2.04 Å and 1 Mg at 2.11 Å", "spin_on_each_atom": {"HSE06": 0.012, "DD-PBE0": 0.013, "r²SCAN": 0.013, "PBEsol": 0.012}, "spin_in_its_sphere_in_HSE06": {"s": 0.002, "p": 0.007}, "isotropic_a_MHz": {"HSE06": -15.3, "DD-PBE0": -15.1, "r²SCAN": -16.4, "PBEsol": -20.1}, "core's_part_of_a_in_HSE06_MHz": 0.88, "axial_b_MHz": {"HSE06": -1.6, "DD-PBE0": -1.64, "r²SCAN": -1.72, "PBEsol": -1.23}, "principal_values_in_HSE06_MHz": [-18.5, -13.8, -13.7], "axis_of_b_in_HSE06": "0.04 0.17 0.98", "quadrupole_coupling_eQVzz/h_MHz": {"HSE06": -3.64, "DD-PBE0": -3.64, "r²SCAN": -3.61, "PBEsol": -3.58}, "η_in_HSE06": 0.79}], "agreement_between_methods": {"about": "Each is against HSE06. The overlap is 1 − Σ|s − s′|/Σ(|s| + |s′|) over all atoms, and is 1 where their spins are the same. The counts and the mean are over the shells above that have a principal value of 5 MHz or more in HSE06, and the mean is of the changes' sizes, in the principal value whose axis lies nearest to that of HSE06's largest. DD-PBE0 has nearly HSE06's share of exact exchange in this host, so their agreement is little test.", "DD-PBE0": {"overlap_of_the_atoms'_spins": 1.0, "shells_with_the_same_sign_of_a": "7 of 7", "same_strongest_shell": true, "mean_change_in_the_largest_principal_value_percent": 1}, "r²SCAN": {"overlap_of_the_atoms'_spins": 0.97, "shells_with_the_same_sign_of_a": "7 of 7", "same_strongest_shell": true, "mean_change_in_the_largest_principal_value_percent": 5}, "PBEsol": {"overlap_of_the_atoms'_spins": 0.88, "shells_with_the_same_sign_of_a": "7 of 7", "same_strongest_shell": true, "mean_change_in_the_largest_principal_value_percent": 17}}, "host_crystal": {"space_group": "C2/m", "primitive_cell_Å": ["0.0000 3.0398 0.0000", "-1.3888 0.0000 5.6410", "6.1283 -1.5199 0.0022"], "supercell_matrix": [[-2, -2, -1], [-4, 1, 0], [1, -1, -2]], "nearest_image_Å": 12.6}, "run_times": ["a rough start in PBEsol or PBEsol+U, an HSE06 relaxation, and the couplings in HSE06 and then in the three other methods, in VASP (169 atoms): 9,430 s on 32 vCPUs (AMD EPYC)."]}